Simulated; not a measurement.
{"material": "amorphous SiO₂/largely crystalline HfO₂ with an oxide layer of 75% V and 25% Zr", "family": "dipole layers between amorphous silica and largely crystalline hafnia", "design": {"dopant": "Zr", "codopant": "V", "share": 75}, "added_cations_1e14_per_cm2": {"V": 5.44, "Zr": 1.81}, "method": "Learned potentials made this structure. NEP89 quenched the two films, and PET-MAD relaxed them, and then, with every mass set to 25 u, melted the middle of the stack at 5000 K, held it at 3200 K for 4.5 ps, cooled it to 1400 K in 9 ps and then to 100 K, and relaxed it. r²SCAN at 500 eV (PAW, Γ point, dipole correction) then relaxed it for up to 12 steps, towards 0.12 eV/Å. Atoms tagged 0 stayed where the potentials put them, and those tagged 2 moved as one body. The undoped stacks' and crystalline oxides' values were calculated beforehand in the DFT code, with the same PAW files. A threshold shift is the vacuum step of a blank, which is the same stack with a layer of HfO₂, less this stack's.", "check_against_measurements": "This method missed its check: for six elements, differences between mean shifts were 0.32 V off, where 0.25 was allowed and predicting no change gives 0.44. That supports a large change's direction, and not its size. The other quantities are unchecked. No measured shift was compared for V. No measured shift was compared for Zr.", "limits": "There is no silicon channel, gate metal or fixed charge, and the layer was put at the interface by hand. The potentials have no explicit long-range electrostatics. PET-MAD's energies favour large dipoles more than r²SCAN's do, so it probably exaggerates differences between layers. The slab's free faces can set its gap. The melt's height is fixed by an assumed volume for each oxide, which the added thickness mostly repeats.", "note": "This is one small glass. Its step scatters from glass to glass by 0.6 to 1.2 V, depending on the layer, so only the mean of many is a prediction. A state's shares are as the DFT code divides it among the atoms, and another division would give other shares.", "zero_of_the_shifts": "The blank only adds HfO₂ to HfO₂, which should shift nothing, yet its vacuum step lies 0.26 ± 0.05 V from that of the stack with no layer, for an unknown cause. So the zero of these shifts is unsure by about that much, and those from the blank were mostly more negative than the measured ones. This layer's mean shift is negative from the blank and positive from the stack with no layer, so the calculation doesn't show which way it moves a threshold.", "threshold_shift_of_all_cells_V": {"mean": -0.141, "standard_error": 0.065, "cells": 125, "mean_from_the_stack_with_no_layer": 0.126}, "r2SCAN": {"vacuum_step_hafnia_less_silica_eV": -0.758, "slab_gap_eV": 1.623, "highest_filled_state_shares": {"O": 0.95, "Si": 0.0, "Hf": 0.05, "V": 0.0, "Zr": 0.0}, "lowest_empty_state_shares": {"O": 0.25, "Si": 0.0, "Hf": 0.02, "V": 0.73, "Zr": 0.01}, "threshold_shift_V": -0.791, "largest_force_left_eV_per_angstrom": 0.053, "dopants": {"V": {"effective_coordination_number": 4.06, "oxygen_bond_angstrom": 1.734, "share_of_its_oxygens_on_Si": 0.16, "share_of_its_oxygens_on_Hf": 0.56}, "Zr": {"effective_coordination_number": 4.55, "oxygen_bond_angstrom": 2.028, "share_of_its_oxygens_on_Si": 0.2, "share_of_its_oxygens_on_Hf": 0.3}}, "Si_O_Si_bridges": 45, "oxygens_on_one_Si": 6, "O_O_bonds": 0}, "structure_from_the_learned_potentials": {"cell_angstrom": [10.5, 10.5, 30.0], "elements": "O O Si O O O O O O O Si O O O Si Si O O Si Si O O Si Si O O Si O Si Si O Si Si Si Si Si O Si Si O Si O Si O O O O O Si O O O O O O Si O O O O O O O Si O O Si O O O O O Hf O O Hf O O O O O Hf Hf Hf O Hf O O O O Hf O O O Hf O O Hf Hf O O O O O O O Hf O O O Hf Hf Hf O O O O O O O O Hf O O O Hf Hf Hf O Hf O Hf O O Hf O O O O Hf Hf Hf O O V O Zr V V O V O O O O O O O O O O O Zr V O O V O O O O", "tags": "010111010010110100001001011111000111000000000101000011110111110111111000211212212211112222212211112211211212211121122121221121121222211211221221111111111111111111111111111", "positions_angstrom": [[8.918, 8.432, 8.469], [3.49, 0.501, 12.244], [9.775, 1.052, 7.235], [8.067, 10.234, 10.233], [9.846, 8.23, 10.831], [5.736, 0.613, 11.115], [4.837, 8.443, 8.067], [0.508, 0.382, 11.276], [6.283, 1.078, 8.682], [0.777, 1.049, 6.648], [5.828, 7.499, 11.153], [5.702, 6.305, 5.638], [1.468, 0.717, 13.733], [4.888, 6.749, 10.068], [7.134, 6.383, 6.51], [3.029, 1.189, 13.635], [3.78, 4.45, 5.383], [2.109, 9.531, 5.523], [1.842, 8.138, 6.364], [5.511, 2.351, 8.037], [7.685, 7.628, 17.716], [2.535, 3.349, 7.337], [4.111, 5.93, 6.034], [8.799, 3.438, 10.532], [6.579, 3.515, 7.814], [9.558, 10.02, 13.466], [0.435, 1.44, 10.058], [0.907, 4.383, 12.302], [0.528, 10.248, 12.784], [8.54, 8.697, 10.004], [4.159, 5.885, 7.658], [8.142, 3.76, 7.536], [2.794, 3.078, 8.906], [3.672, 4.395, 13.837], [0.423, 7.521, 11.822], [9.97, 4.928, 12.86], [8.94, 2.442, 6.936], [2.239, 0.499, 6.221], [9.228, 8.556, 6.878], [8.087, 7.658, 6.109], [5.133, 6.892, 8.501], [8.111, 5.044, 6.511], [3.501, 2.99, 6.072], [4.367, 2.756, 9.106], [4.866, 2.257, 6.562], [10.248, 2.76, 10.639], [2.849, 6.98, 5.715], [6.092, 6.369, 12.258], [3.508, 9.333, 8.396], [3.264, 0.193, 7.502], [6.653, 6.576, 8.053], [2.259, 8.384, 7.933], [7.246, 7.853, 10.494], [1.161, 8.74, 12.614], [4.546, 7.346, 14.349], [4.447, 10.172, 11.266], [0.204, 7.961, 6.421], [2.381, 4.312, 9.932], [7.629, 2.32, 10.658], [0.772, 9.338, 16.605], [5.044, 8.754, 11.806], [3.306, 2.788, 13.767], [8.663, 4.085, 9.047], [6.982, 0.928, 10.158], [3.594, 9.816, 9.929], [8.797, 4.477, 11.786], [2.076, 5.043, 11.364], [1.882, 1.826, 9.436], [8.854, 2.544, 16.437], [9.102, 10.183, 6.626], [2.8, 1.732, 5.29], [9.939, 0.973, 8.855], [10.318, 7.995, 24.283], [3.26, 4.912, 19.022], [5.169, 2.553, 20.728], [6.818, 2.747, 24.286], [1.701, 5.098, 21.105], [1.571, 4.04, 24.658], [3.318, 1.272, 22.896], [9.672, 4.425, 14.374], [10.316, 9.246, 22.7], [3.318, 2.746, 24.284], [5.187, 1.194, 19.148], [10.324, 9.206, 20.443], [1.672, 9.177, 18.902], [8.678, 6.18, 19.152], [8.568, 1.601, 24.71], [3.318, 6.523, 22.898], [6.819, 6.522, 22.898], [8.566, 9.29, 24.658], [8.568, 5.41, 23.185], [5.957, 7.824, 19.596], [10.319, 6.524, 22.894], [1.567, 1.599, 24.708], [1.569, 2.558, 18.176], [10.145, 2.247, 18.775], [7.189, 7.42, 14.448], [10.26, 3.631, 20.655], [3.318, 7.996, 24.285], [5.068, 1.6, 24.709], [1.568, 2.717, 20.266], [10.203, 7.577, 18.52], [10.317, 1.273, 22.897], [6.824, 5.126, 19.091], [6.712, 10.013, 18.704], [5.069, 6.85, 24.71], [4.936, 6.058, 19.311], [6.817, 9.245, 22.701], [10.317, 3.997, 22.703], [7.02, 2.146, 18.979], [7.052, 9.235, 20.648], [8.576, 1.235, 18.021], [6.819, 7.995, 24.285], [1.201, 7.802, 20.867], [9.349, 7.962, 15.791], [5.064, 4.041, 24.658], [8.564, 4.042, 24.66], [3.89, 10.08, 18.653], [6.818, 1.273, 22.898], [5.039, 5.105, 21.071], [8.57, 6.849, 24.71], [5.068, 0.16, 23.185], [9.607, 10.069, 18.685], [10.428, 5.108, 19.262], [3.318, 3.996, 22.7], [3.356, 3.639, 20.608], [6.96, 3.638, 20.59], [1.567, 0.16, 23.182], [8.543, 7.869, 20.425], [5.068, 5.41, 23.185], [5.067, 9.29, 24.658], [8.566, 0.161, 23.185], [6.818, 3.995, 22.702], [5.61, 1.27, 16.899], [3.082, 9.234, 20.522], [1.566, 9.29, 24.656], [8.609, 10.381, 21.09], [8.607, 2.645, 20.964], [3.318, 9.244, 22.7], [10.318, 2.746, 24.286], [1.591, 6.424, 19.463], [1.567, 5.41, 23.185], [1.567, 6.85, 24.71], [3.562, 2.342, 18.805], [2.452, 9.828, 17.516], [5.269, 4.752, 14.242], [8.217, 9.286, 14.751], [5.489, 0.26, 15.59], [6.241, 8.371, 17.848], [8.562, 5.175, 20.993], [9.852, 8.805, 17.198], [2.021, 0.949, 17.131], [3.481, 7.355, 19.929], [3.951, 0.508, 14.795], [1.548, 6.581, 11.088], [6.75, 0.361, 14.481], [3.394, 4.976, 12.328], [3.182, 8.869, 16.319], [10.071, 6.561, 12.83], [5.032, 6.945, 17.374], [0.806, 3.74, 16.732], [5.06, 10.289, 20.919], [3.332, 6.795, 16.157], [5.864, 6.453, 13.962], [1.507, 10.411, 21.082], [5.938, 9.182, 16.265], [9.688, 4.011, 16.147], [2.004, 6.595, 17.465], [8.97, 5.159, 17.098], [2.866, 5.201, 14.98], [8.625, 10.232, 16.484]]}, "structure_after_r2SCAN": {"cell_angstrom": [10.5, 10.5, 30.0], "elements": "O O Si O O O O O O O Si O O O Si Si O O Si Si O O Si Si O O Si O Si Si O Si Si Si Si Si O Si Si O Si O Si O O O O O Si O O O O O O Si O O O O O O O Si O O Si O O O O O Hf O O Hf O O O O O Hf Hf Hf O Hf O O O O Hf O O O Hf O O Hf Hf O O O O O O O Hf O O O Hf Hf Hf O O O O O O O O Hf O O O Hf Hf Hf O Hf O Hf O O Hf O O O O Hf Hf Hf O O V O Zr V V O V O O O O O O O O O O O Zr V O O V O O O O", "tags": "010111010010110100001001011111000111000000000101000011110111110111111000211212212211112222212211112211211212211121122121221121121222211211221221111111111111111111111111111", "positions_angstrom": [[8.918, 8.432, 8.469], [3.474, 0.35, 12.263], [9.775, 1.052, 7.235], [8.056, 10.2, 10.233], [9.818, 8.161, 10.833], [5.723, 0.559, 11.108], [4.837, 8.443, 8.067], [0.498, 0.326, 11.236], [6.283, 1.078, 8.682], [0.777, 1.049, 6.648], [5.829, 7.423, 11.147], [5.702, 6.305, 5.638], [1.409, 0.65, 13.699], [4.866, 6.722, 10.055], [7.134, 6.383, 6.51], [2.987, 1.047, 13.63], [3.78, 4.45, 5.383], [2.109, 9.531, 5.523], [1.842, 8.138, 6.364], [5.511, 2.351, 8.037], [7.626, 7.268, 17.584], [2.535, 3.349, 7.337], [4.111, 5.93, 6.034], [8.788, 3.408, 10.52], [6.579, 3.515, 7.814], [9.521, 9.93, 13.39], [0.441, 1.421, 10.055], [0.894, 4.335, 12.28], [0.494, 10.181, 12.741], [8.529, 8.662, 10.004], [4.159, 5.885, 7.658], [8.142, 3.76, 7.536], [2.794, 3.078, 8.906], [3.655, 4.226, 13.759], [0.403, 7.458, 11.82], [9.955, 4.86, 12.839], [8.94, 2.442, 6.936], [2.239, 0.499, 6.221], [9.228, 8.556, 6.878], [8.087, 7.658, 6.109], [5.133, 6.892, 8.501], [8.111, 5.044, 6.511], [3.501, 2.99, 6.072], [4.367, 2.756, 9.106], [4.866, 2.257, 6.562], [10.236, 2.729, 10.643], [2.849, 6.98, 5.715], [6.089, 6.244, 12.196], [3.508, 9.333, 8.396], [3.264, 0.193, 7.502], [6.653, 6.576, 8.053], [2.259, 8.384, 7.933], [7.238, 7.812, 10.488], [1.146, 8.682, 12.588], [4.49, 7.136, 14.254], [4.456, 10.088, 11.273], [0.204, 7.961, 6.421], [2.348, 4.314, 9.89], [7.621, 2.288, 10.652], [0.705, 9.022, 16.554], [5.063, 8.677, 11.815], [3.316, 2.628, 13.693], [8.663, 4.085, 9.047], [6.969, 0.896, 10.16], [3.594, 9.771, 9.935], [8.777, 4.452, 11.762], [2.058, 4.996, 11.343], [1.891, 1.82, 9.446], [8.806, 2.263, 16.31], [9.102, 10.183, 6.626], [2.8, 1.732, 5.29], [9.939, 0.973, 8.855], [10.278, 7.534, 24.193], [3.184, 4.457, 18.911], [5.156, 2.108, 20.67], [6.777, 2.286, 24.195], [1.674, 4.664, 21.015], [1.53, 3.58, 24.567], [3.278, 0.811, 22.806], [9.639, 4.263, 14.309], [10.276, 8.786, 22.609], [3.278, 2.285, 24.193], [5.163, 0.778, 19.09], [10.286, 8.806, 20.35], [1.62, 8.766, 18.83], [8.627, 5.776, 19.036], [8.528, 1.14, 24.62], [3.278, 6.062, 22.808], [6.779, 6.061, 22.807], [8.526, 8.829, 24.567], [8.528, 4.949, 23.095], [5.917, 7.374, 19.511], [10.278, 6.064, 22.804], [1.526, 1.138, 24.618], [1.588, 2.302, 18.083], [10.142, 1.937, 18.631], [7.136, 7.201, 14.424], [10.219, 3.225, 20.556], [3.278, 7.535, 24.195], [5.027, 1.139, 24.619], [1.539, 2.312, 20.158], [10.142, 7.219, 18.381], [10.277, 0.812, 22.807], [6.781, 4.728, 18.99], [6.626, 9.583, 18.637], [5.028, 6.389, 24.619], [4.873, 5.627, 19.193], [6.777, 8.784, 22.611], [10.277, 3.536, 22.613], [6.99, 1.754, 18.872], [7.01, 8.785, 20.57], [8.577, 0.934, 17.903], [6.779, 7.534, 24.194], [1.141, 7.376, 20.771], [9.305, 7.703, 15.658], [5.023, 3.58, 24.568], [8.524, 3.581, 24.569], [3.816, 9.706, 18.591], [6.778, 0.812, 22.808], [4.985, 4.666, 20.956], [8.53, 6.388, 24.62], [5.028, -0.301, 23.094], [9.534, 9.716, 18.599], [10.392, 4.728, 19.169], [3.277, 3.535, 22.61], [3.34, 3.202, 20.535], [6.931, 3.222, 20.494], [1.526, -0.301, 23.092], [8.508, 7.445, 20.303], [5.027, 4.949, 23.095], [5.027, 8.829, 24.568], [8.526, -0.3, 23.094], [6.777, 3.534, 22.612], [5.602, 0.884, 16.844], [3.04, 8.806, 20.44], [1.526, 8.83, 24.566], [8.56, 9.936, 21.003], [8.578, 2.212, 20.836], [3.278, 8.784, 22.61], [10.278, 2.285, 24.195], [1.561, 6.002, 19.39], [1.527, 4.95, 23.095], [1.526, 6.389, 24.62], [3.564, 1.94, 18.732], [2.376, 9.508, 17.469], [5.244, 4.563, 14.178], [8.226, 9.061, 14.643], [5.369, -0.103, 15.544], [6.175, 7.985, 17.774], [8.526, 4.734, 20.884], [9.782, 8.473, 17.131], [1.935, 0.632, 17.112], [3.447, 6.922, 19.857], [3.83, 0.339, 14.828], [1.536, 6.534, 11.088], [6.608, -0.038, 14.409], [3.394, 4.854, 12.265], [3.107, 8.607, 16.229], [10.065, 6.496, 12.841], [4.959, 6.556, 17.284], [0.757, 3.438, 16.603], [5.018, 9.841, 20.843], [3.263, 6.543, 16.07], [5.826, 6.261, 13.899], [1.467, 9.985, 20.996], [5.775, 8.825, 16.253], [9.65, 3.728, 16.042], [1.999, 6.248, 17.409], [8.93, 4.863, 17.017], [2.791, 4.976, 14.89], [8.56, 9.959, 16.389]]}, "run_times": ["melt and quench of 2 cells with the learned potential PET-MAD, 64 runs (171 atoms): 2,370 to 6,006 s each on 4 vCPUs (AMD EPYC, Intel Xeon).", "r²SCAN relaxation, 128 runs (171 atoms): 114 to 1,258 s each on 16 vCPUs (AMD EPYC, Intel Xeon).", "HSE06 single point, 3 runs (171 atoms): 1,173 to 1,382 s each on 16 vCPUs (Intel Xeon)."]}